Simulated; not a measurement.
{"formula": "Ba3Lu2UO9", "space_group": "P-3m1", "property": "relaxed structure and formation energy", "method": {"name": "r²SCAN", "program": "dft", "known_error": "On compounds of Pa to Cm in our tests, with or without rVV10, it missed over 50 measured formation enthalpies by 0.07 to 0.08 eV per atom and 147 volumes by 2.2% on average. Its competing phases and elements may have used any of our builds. Put on one zero, their energies agreed within 0.13 meV per atom in nine of ten, but about one magnetic run in fifty ended in another state."}, "notes": ["A learned potential took the relaxation's first steps, and DFT finished it. No distortion of lower symmetry was looked for, except any that an order of spins or orbitals brings, so the crystal may be unstable against one.", "The values with spin–orbit coupling rest on a further run, with no atom moved. All the others leave it out. With Pa to Cm we haven't tested the coupling's effect on the formation energy against measurement, and it can differ much between functionals and between programs.", "The hull is built from a list of measured and predicted phases of these elements, in the same method. Most of those were relaxed by a learned potential and then loosely by DFT, which in a few left the potential's cell as it was.", "In our tests the cohesive energies of Th to Cm missed by up to 1 eV per atom.", "A label such as Ba1 counts that element's sites, in the structure's order.", "The formation energy is relative to bcc Ba, hcp Lu (ferromagnetic in r²SCAN, unlike the real metal; the moments lower that metal by about 25 meV per Lu atom), α-U and O₂ molecules.", "Our list of phases has no other structure of this formula, so none was compared.", "Uranium has no stable isotope, so this crystal is radioactive.", "Where empty 5f levels set the gap, that in r²SCAN can be far narrower than a hybrid functional's, and we haven't tested it against measurement.", "With spin–orbit coupling a gap in r²SCAN is usually too narrow, so it needn't be nearer the real one than the gap without."], "structure": {"cell": {"a": 6.091, "c": 7.496}, "sites": [["Ba", "1a", 0, 0, 0], ["Ba", "2d", "1/3", "2/3", 0.3074], ["Lu", "2d", "1/3", "2/3", 0.8394], ["U", "1b", 0, 0, 0.5], ["O", "3e", 0.5, 0, 0], ["O", "6i", 0.1608, 0.8392, 0.6607]], "relaxed_in": "r²SCAN", "before_relaxation": {"source": "a guess, made by putting other elements into another crystal's structure, and relaxing or resizing it with learned potentials", "space_group": "P-3m1", "cell": {"a": 6.06, "c": 7.464}, "sites": [["Ba", "1a", 0, 0, 0], ["Ba", "2d", "1/3", "2/3", 0.307], ["Lu", "2d", "1/3", "2/3", 0.8402], ["U", "1b", 0, 0, 0.5], ["O", "3e", 0.5, 0, 0], ["O", "6i", 0.1613, 0.8387, 0.6612]]}}, "values": {"formation_energy_eV_per_atom": -3.504, "energy_above_hull_meV_per_atom": 0, "cohesive_energy_eV_per_atom": 6.56, "band_gap_eV": 1.78, "gap_is_direct": true, "least_direct_gap_eV": 1.78, "density_g_per_cm3": 7.89, "volume_Å3_per_atom": 16.06, "magnetic_order": "none", "formation_energy_with_spin_orbit_eV_per_atom": -3.522, "band_gap_with_spin_orbit_eV": 1.54, "least_direct_gap_with_spin_orbit_eV": 1.54, "dimensions_of_bonding": 3, "is_polar": false, "nearest_neighbours_Å": {"U–O": 2.08, "Lu–O": 2.13, "Ba–O": 2.9}, "neighbours": {"Ba1": "12 O (6 at 3.05 and 6 at 3.06 Å) [BaO₁₂ cuboctahedron]", "Ba2": "12 O (3 at 2.90, 6 at 3.06 and 3 at 3.21 Å) [BaO₁₂ cuboctahedron]", "Lu": "6 O (3 at 2.13 and 3 at 2.26 Å) [LuO₆ octahedron]", "U": "6 O at 2.08 Å [UO₆ octahedron]", "O1": "2 Lu at 2.13 Å (180° apart) and 4 Ba (2 at 2.90 and 2 at 3.05 Å)", "O2": "1 U at 2.08 Å, 1 Lu at 2.26 Å and 4 Ba (3 at 3.06 and 1 at 3.21 Å)"}, "shortest_distances_of_other_pairs_Å": {"Ba–Lu": 3.51, "Ba–U": 3.75}, "lowest_mixture_of_other_formulas": [{"formula": "Ba3UO6", "space_group": "P2_1/c", "share_of_atoms": 0.667, "formation_energy_eV_per_atom": -3.291, "structure_is_by_analogy": true}, {"formula": "Lu2O3", "space_group": "Ia-3", "share_of_atoms": 0.333, "formation_energy_eV_per_atom": -3.86, "structure_is_from": "the Materials Project"}], "energy_above_that_mixture_meV_per_atom": -24}, "notes_on_the_results": {"notes": ["Through its 12 O, Ba1 shares faces with 6 Ba, 6 Lu and 2 U, and corners with 12 Ba. Through its 12 O, Ba2 shares faces with 6 Ba, 5 Lu and 3 U, and corners with 12 Ba. Through its 6 O, Lu shares faces with 8 Ba, and corners with 3 Lu (Lu–O–Lu 180°) and 3 U. Through its 6 O, U shares faces with 8 Ba, and corners with 6 Lu.", "The relaxed crystal is itself among the listed phases, one built by analogy with a form of Ba₃Sc₂UO₉.", "No moments survive from a start with parallel spins.", "The band gap is direct, at L. The conduction bands are as low at H, to within 0.01 eV."]}, "run_times": {"relaxation_and_ground_state": ["The learned potential PET-OMat, first guess at the structure, which DFT may not use (15 atoms): 8 s on 4 vCPUs (Intel Xeon).", "r²SCAN single point, 3 runs (15 atoms): from 12 s (36 k-points) to 24 s (144 k-points) on 4 vCPUs (AMD EPYC), summing to 50 s.", "r²SCAN relaxation (15 atoms, 36 k-points, 8 steps): 58 s on 4 vCPUs (AMD EPYC).", "r²SCAN single point with band energies, 2 runs (15 atoms, 36 k-points): 17 s (bands at 13 k-points) and 28 s (bands at 39 k-points) on 4 vCPUs (AMD EPYC).", "r²SCAN+SOC single point with band energies, 2 runs (15 atoms, 36 k-points): 11 s (bands at 9 k-points) and 20 s (with a search for the band edges over many further k-points) on 16 vCPUs (AMD EPYC).", "Together these used 19 vCPU-minutes."]}}